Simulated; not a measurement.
{"step": "O–H → H on another O, sought towards the channel's middle, in a cell of charge +1", "site": "one of the stack's own O atoms", "place": "1.5 Å into the amorphous Al₂O₃ from interface 2, SnO(001) over amorphous Al₂O₃", "stack": "amorphous Al₂O₃ on SnO(001)", "series": ["a proton's hop in amorphous Al₂O₃, towards the channel's middle, in a stack of amorphous Al₂O₃ on SnO(001), by its depth at interface 2, SnO(001) over amorphous Al₂O₃"], "model": "The clean cell has 221 atoms and is 10.7 × 10.7 Å in the plane. It repeats 15 Å of SnO and 13 Å of amorphous Al₂O₃, with no vacuum. The periodic stack has 15 Å of SnO(001), at its own lattice, and 13 Å of amorphous Al₂O₃, with two abrupt interfaces and no hydrogen. The glass was melted and quenched between the crystal's faces, with springs to keep the crystal whole, on the learned potential NEP89, and then annealed on the learned potential PET-MAD, while a restraint kept the layers from polarising along the normal. This one was chosen from 8 that r²SCAN+rVV10 relaxed, by their energies, gaps, built-in fields and odd coordinations. r²SCAN+rVV10 aged it by keeping whichever of 350 local disturbances lowered it, and relaxed its atoms and its period. Every Sn keeps its four O neighbours, and the outer ones' lone pairs face the glass. Three of those bond to Al, at 2.65 to 2.96 Å, and no other bond crosses. The disorder of so small a cell leaves a built-in field of about 0.2 V/nm in the SnO, in r²SCAN+rVV10. It is one model of many possible local structures.", "method": "Plane-wave PAW DFT in our DFT code, with waves that fade out about a cutoff of 510 eV and end at 561, the one k-point (¼, ¼, ¼) and 0.01 eV of Gaussian smearing. A model of springs sketched routes for this step, with its possible partners and the sides from which they meet. PET-MAD and another learned potential followed those, and proposed 2 routes. The meta-GGA r²SCAN took a single point at each one's top, and relaxed the ends of each, with all atoms free in a fixed lattice. It ran a climbing-image nudged elastic band of five inner images on 1 of them. The screened hybrid HSE06 then relaxed that route's ends and band again. The values in the double range-separated hybrid HISS are single points on HSE06's structures. In this stack r²SCAN has rVV10 and HSE06 has D3(BJ), and the others have no dispersion. A charge's periodic images are removed by this study's own solution of Komsa and Pasquarello's model for layered dielectrics. A band edge is the bulk's in the same functional, lined up by the potential in its layer. Every functional's start, top and end were solved with a search for lower electronic states. This is one step at one site of one model, and another mechanism can be lower. The energies have no vibrations, tunnelling or temperature.", "known_errors": "Against 10 measured activation energies of H₂'s reaction with dangling bonds and of the H's loss, with zero-point terms, HSE06 was 0.35 eV off on average (16% of their size). That missed our marks, but beat predicting no change between like cases. The others' mean misses were: HISS 0.36 eV (17%), r²SCAN 0.39 eV (18%). At the Si and Ge of a channel, its barriers counted from H₂ in the gas were on average 0.33 eV too low (21%), and its energies to free an H atom 0.48 eV too high (18%). Some of the measured barriers count from H₂ dissolved in the oxide, which could move that first error by 0.1 eV (6%) either way. Those are all in Si, SiGe, SiC or SiO₂, and no other material's, passivant's or step's energy was checked. In 162 cases drawn at random, a wider search from another seed found a top over 0.1 eV lower in r²SCAN for 11, by up to 1.05 eV (65% of its barrier). In 124 cases, VASP's r²SCAN barrier on the same structures differed by 0.01 eV on average (0.9%).", "conventions": "The reaction energy is the end's less the start's. Each is this route's own local minimum, with the reactants or the products side by side, and their lowest form can lie well under it. Atoms keep their numbers in the clean stack, but for added ones and the site's own H, which follow those, and z runs across the layers. Each near atom is given in one periodic image, so a bond may cross the cell's edge. An IAO charge is an atom's charge in our DFT code's intrinsic atomic orbitals. This thin cell's gap is wider than the bulk's, so it can hold a carrier on atoms that it would leave in a thick layer.", "bonds_in_HSE06": {"broken": ["O182–H222"], "formed": ["Al116–O182", "O197–H222"]}, "barrier_eV": {"HSE06": 1.61, "HISS": 1.76, "r²SCAN": 1.55}, "reverse_barrier_eV": {"HSE06": 1.78, "HISS": 1.93, "r²SCAN": 1.7}, "reaction_energy_eV": {"HSE06": -0.18, "HISS": -0.17, "r²SCAN": -0.14}, "agreement_of_the_functionals": {"spread_of_the_barrier": "0.21 eV, or 13% of HSE06's barrier", "all_give_the_reaction_energy_one_sign": true}, "paths": {"HSE06": {"distance_along_it_angstrom": [0.0, 1.09, 2.46, 3.41, 4.29, 5.04, 5.91], "uncorrected_energy_eV": [0.0, 0.18, 1.6, 0.23, -0.06, -0.1, -0.16], "lengths_angstrom": {"Al116–O182": [2.8, 2.44, 2.09, 1.98, 2.01, 2.01, 2.02], "O182–H222": [0.98, 0.98, 1.25, 2.29, 2.84, 3.12, 3.51], "O197–H222": [3.04, 2.74, 1.3, 0.97, 0.96, 0.96, 0.98]}}, "r²SCAN": {"distance_along_it_angstrom": [0.0, 1.02, 2.34, 3.14, 4.12, 4.89, 5.79], "uncorrected_energy_eV": [0.0, 0.18, 1.54, 0.36, -0.05, -0.07, -0.13], "lengths_angstrom": {"Al116–O182": [2.75, 2.41, 2.1, 1.98, 2.01, 2.02, 2.02], "O182–H222": [0.98, 0.98, 1.27, 2.15, 2.83, 3.11, 3.53], "O197–H222": [3.05, 2.72, 1.32, 0.98, 0.97, 0.97, 0.99]}}}, "hydrogen's_vibrations_in_r²SCAN": {"moving_atoms_with_all_others_held": ["H222"], "harmonic_modes_per_cm": {"start": [593, 1023, 3233], "top": ["1458i", 1167, 1691], "end": [504, 1031, 3134]}, "zero_point_energy_to_add_eV": {"barrier": {"H": -0.123, "D": -0.087}, "reverse_barrier": {"H": -0.112, "D": -0.079}, "reaction_energy": {"H": -0.011, "D": -0.008}}}, "rates": {"about": "Estimates as (kT/h) exp(−barrier/kT), with any zero-point term above, and with no entropy or tunnelling. They are for atoms that already lie as at that end, so the supply of a reactant isn't in them. A barrier under 0.15 eV has none, nor has a path with no top between its ends, or an end that is held or that lies over a dip. The isotope ratio is from the harmonic partition functions of the modes above. An error of 0.1 eV is a factor of 18 at 125 °C, and of 6 at 400 °C.", "forward at 125 °C": {"log10_per_second": {"HSE06": -5.9, "HISS": -7.8, "r²SCAN": -5.1}, "spread_in_decades": 2.7, "rate_over_that_with_D_for_every_moving_H": 3.2}, "forward at 400 °C": {"log10_per_second": {"HSE06": 2.0, "HISS": 0.9, "r²SCAN": 2.5}, "spread_in_decades": 1.6, "rate_over_that_with_D_for_every_moving_H": 2.2}, "reverse at 125 °C": {"log10_per_second": {"HSE06": -8.2, "HISS": -10.1, "r²SCAN": -7.2}, "spread_in_decades": 2.9, "rate_over_that_with_D_for_every_moving_H": 3.0}, "reverse at 400 °C": {"log10_per_second": {"HSE06": 0.7, "HISS": -0.5, "r²SCAN": 1.3}, "spread_in_decades": 1.8, "rate_over_that_with_D_for_every_moving_H": 2.1}}, "electrons_in_HSE06": {"gap of SnO, eV": 0.24, "start": {"iao_charges": {"H222": 0.37, "O182": -0.78, "O197": -0.95}}, "top": {"iao_charges": {"H222": 0.38, "O182": -0.83, "O197": -0.9}}, "end": {"iao_charges": {"H222": 0.34, "O182": -0.91, "O197": -0.78}}}, "ends_in_HSE06": {"start": [{"atom": "H222", "bonds_angstrom": {"O182": 0.977}}, {"atom": "O182", "bonds_angstrom": {"H222": 0.977, "Al115": 1.853, "Al102": 1.857}, "bond_angles_degrees": [113.0, 119.8, 126.5]}, {"atom": "O197", "bonds_angstrom": {"Al115": 1.712, "Al129": 1.764}, "bond_angles_degrees": [125.1]}], "end": [{"atom": "H222", "bonds_angstrom": {"O197": 0.979}}, {"atom": "O182", "bonds_angstrom": {"Al115": 1.757, "Al102": 1.803, "Al116": 2.018}, "bond_angles_degrees": [92.4, 113.8, 118.5]}, {"atom": "O197", "bonds_angstrom": {"H222": 0.979, "Al115": 1.814, "Al129": 1.92}, "bond_angles_degrees": [111.1, 115.9, 128.4]}]}, "near_atoms_in_HSE06_angstrom": {"start": {"H222": [-0.97, -0.85, 0.27], "O182": [-1.23, -0.43, -0.57], "O197": [0.94, 1.51, 0.2], "Al115": [-0.14, 1.01, -1.03], "Al116": [0.59, -1.7, -2.28], "O153": [0.87, 0.03, -2.18], "Al102": [-2.82, -0.91, -1.4], "Sn1": [0.03, -1.81, 2.51], "Al129": [2.59, 2.07, -0.08], "O207": [-1.23, 2.28, -1.71], "O202": [2.34, 2.27, -1.88], "O175": [0.2, -3.23, -1.35], "Sn4": [-2.67, 0.77, 2.51], "O172": [-2.51, 0.03, -2.84], "O77": [-1.26, -0.54, 3.7], "Al128": [2.39, 0.82, -2.78], "Sn8": [2.74, 0.9, 2.6], "O148": [-0.57, -2.23, -3.47], "O187": [-2.7, -2.57, -1.86], "O210": [-4.35, -0.5, -0.81], "Sn3": [-0.09, 3.54, 2.45], "O78": [1.31, 2.25, 3.59], "Al117": [-1.3, -3.61, -2.35], "O212": [3.13, 3.79, -0.05]}, "top, those over 0.1 Å from the start": {"H222": [0.0, 0.0, 0.0], "O182": [-0.79, -0.5, -0.83], "O197": [0.85, 0.99, 0.09], "Al115": [0.04, 1.12, -1.49], "Al116": [0.44, -1.62, -2.1], "O153": [0.94, 0.04, -2.57], "Al102": [-2.61, -0.82, -1.34], "Sn1": [0.14, -1.94, 2.41], "Al129": [2.51, 1.88, -0.02], "O207": [-1.2, 2.34, -1.81], "O202": [2.05, 2.19, -1.8], "O175": [0.11, -3.27, -1.28], "Sn4": [-2.62, 0.69, 2.41], "O77": [-1.19, -0.65, 3.57], "Al128": [2.48, 0.84, -2.83], "O187": [-2.74, -2.51, -1.78], "O210": [-4.13, -0.33, -0.72], "Sn3": [-0.05, 3.45, 2.44], "Al117": [-1.37, -3.58, -2.28], "O212": [3.0, 3.64, -0.02]}, "end, those over 0.1 Å from the start": {"H222": [0.39, 2.11, 0.74], "O182": [-0.98, -0.67, -0.9], "O197": [0.83, 1.58, 0.05], "Al115": [-0.24, 0.89, -1.23], "Al116": [0.37, -1.65, -2.04], "O153": [0.96, 0.07, -2.25], "Al102": [-2.69, -0.94, -1.41], "Sn1": [0.17, -1.9, 2.41], "Al129": [2.69, 2.04, -0.07], "O202": [2.43, 2.22, -1.84], "O175": [0.11, -3.34, -1.29], "Sn4": [-2.57, 0.79, 2.44], "O172": [-2.59, 0.01, -2.9], "O77": [-1.15, -0.58, 3.56], "O210": [-4.18, -0.41, -0.74], "Sn3": [-0.06, 3.5, 2.61], "O78": [1.35, 2.19, 3.68]}}, "run_times": ["r²SCAN relaxation in our DFT code (221 atoms): 80 s on 16 vCPUs (AMD EPYC).", "r²SCAN single point with a search for lower states in our DFT code, 4 runs (221 to 222 atoms): 106 to 231 s each on 16 vCPUs (AMD EPYC, Intel Xeon).", "sketches of the reaction's routes from a model of springs: 4 s on 2 vCPUs (AMD EPYC).", "searches for saddles and their ends with a learned potential, and not DFT (222 atoms): 20 s on one shared H100.", "r²SCAN single point in our DFT code, 2 runs (222 atoms): 64 to 72 s each on 16 vCPUs (AMD EPYC, Intel Xeon).", "r²SCAN relaxation of a reaction's end in our DFT code, 4 runs (222 atoms): 135 to 292 s each on 16 vCPUs (AMD EPYC, Intel Xeon).", "search of the reaction's routes with the learned potential PET-MAD (222 atoms): 981 s on 16 vCPUs (AMD EPYC).", "r²SCAN elastic band in our DFT code (222 atoms): 679 s on 16 vCPUs (AMD EPYC).", "HSE06 relaxation in our DFT code (221 atoms): 338 s on 16 vCPUs (AMD EPYC).", "HSE06 single point with a search for lower states in our DFT code (221 atoms): 36 s on one H200.", "HSE06 relaxation of a reaction's end in our DFT code, 2 runs (222 atoms): 414 to 1,120 s each on 16 vCPUs (AMD EPYC, Intel Xeon).", "HSE06 elastic band in our DFT code (222 atoms): 2,216 s on 32 vCPUs (AMD EPYC).", "HSE06 single point with a search for lower states in our DFT code, 3 runs (222 atoms): 590 to 820 s each on 32 vCPUs (AMD EPYC, Intel Xeon).", "HISS single point with a search for lower states in our DFT code, 3 runs (222 atoms): 628 to 1,275 s each on 32 vCPUs (AMD EPYC, Intel Xeon).", "HISS single point with a search for lower states in our DFT code (221 atoms): 60 s on one H200.", "r²SCAN displacements of hydrogen in our DFT code, 3 runs (222 atoms): 148 to 162 s each on 16 vCPUs (AMD EPYC)."]}